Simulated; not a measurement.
{"fragment": "CH2", "formula": "CH2", "covered_by": "Cl*, 6 in the cell, or 5.4 a nm²", "face": "CoSi₂(111)", "about": "Part of a network of reactions for the thermal atomic layer deposition of CoSi2 on itself. The slab was cut from the crystal at rev-vdW-DF2's lattice (a = 5.349 Å), and is 10.7 Å thick, with its lowest 50% of atoms held and Si outermost. In rev-vdW-DF2 it had the lowest surface energy of 18 endings of 9 low-index faces that aren't polar, each in its smallest cell, at chemical potentials midway between those of the film's equilibria with its two neighbouring solids. In rev-vdW-DF2's tests of this slab with Cl, CO and an adatom, a finer k-mesh than the energies' moved an energy of adsorption by up to 0.02 eV (1.6%), a wider cell (where the site was the same) by 0.01 eV (1.2%), and more held layers by 0.09 eV (7.5%), where the percentages are of those energies' mean size.", "method": "Plane-wave PAW DFT in our DFT code. rev-vdW-DF2 made the structures and vibrations, from starts that learned potentials proposed, and r²SCAN+rVV10, optB88-vdW and RPBE are single points on those structures. optB88-vdW is close kin to rev-vdW-DF2, so their agreement shows little. RPBE has no dispersion, so it binds large fragments too weakly, to the slab and to each other. A star marks what is adsorbed. Energies are electronic, with no zero-point energy unless they say so. PET-MAD ran with D3 dispersion. The slab is Co36Si72, with its lowest 54 atoms held, in a cell of 1.12 nm² by 25 Å, with a dipole correction. Its k-mesh is 2×2 shifted for structures and 3×3 shifted for energies, which are extrapolated from a Gaussian smearing of 0.2 eV. Each energy had a search for lower electronic states. rev-vdW-DF2's also tested for a magnet, and the other methods have spin only where it found one. In a bond or a structure the slab's atoms are marked (s) and the layer's (l), and z is from the slab's highest atom under the layer alone. Atoms count as bonded within 1.22 times the sum of their covalent radii plus 0.1 Å, and hollows of different stacking aren't told apart. Wavenumbers are with the slab held still, so by the reduced mass the stretch of a bond to one of its atoms is too low, by up to about half where that atom is much the lighter. The layer is held still too, so the stretch of a heavy atom's bond to one of its light atoms can be several times too low. The layer's copies are spectators, and whatever the equation names is added to them. Every structure has that same count, which stay whole on the slab but are arranged anew, and its energy is taken against the layer alone, as its own search arranged it, which needn't be the lowest way. What is added can squeeze the spectators into the rest of a small cell, which can cost more than on a wide face at this coverage. Only a metal atom that is added, bare or in a complex, may bond to spectators, and not if one of its ligands is their like. Any other bond to one counts as another species, and so as another step. Whether such a layer would form, or last at a process's temperature, isn't tested here.", "the_layer_alone_in_rev-vdW-DF2": {"copies_by_their_bonds": {"Cl to 1 Co and 1 Si": 3, "Cl to 1 Si": 3}}, "known_errors": ["Against 9 binding energies of H, O and small molecules on Ru, Rh and Ir, derived from measurements, the mean absolute error was 0.33 eV (29% of the mean size) in rev-vdW-DF2, 0.49 (43%) in r²SCAN+rVV10, 0.33 (29%) in optB88-vdW and 0.29 (25%) in RPBE. In rev-vdW-DF2, all of them were too strong. RPBE's error is mostly that of NH₃ and two alkanes, which it binds too weakly or not at all. In rev-vdW-DF2, 7 differences between them of over 0.2 eV (0.61 on average) were 25% off, and 100% had the right sign. So rev-vdW-DF2 missed our pass mark (0.2 eV and 25%, with differences under 50% off and 85% right in sign). Trends between faces are barely tested. No measured case had a halogen, a precursor or a large ligand, or was on Mo or a compound.", "That check is of clean faces. Among spectators only two values were checked, water's binding among O on Ru and CO's barrier to burning among O on Rh (with 0.44 of a layer, against the measured 0.5), and the mean absolute error was 0.18 eV (20% of the mean size) in rev-vdW-DF2, 0.33 (37%) in r²SCAN+rVV10, 0.18 (21%) in optB88-vdW and 0.27 (30%) in RPBE. These are too few for a pass.", "A lower arrangement may exist. A fragment that is no step's reactant has seldom had such a start.", "Of 161 random states and tops on covered faces, a search twice as long from another seed found one lower by over 0.1 eV for 29 (18%), by 1.12 eV at most, and only a higher one for 25. It found one for 1 of the 2 that had none.", "In 14 random cases with no spin in the narrower cells, VASP's r²SCAN+rVV10 gave the saddles' heights over their two ends within 0.008 eV of this program's on average (1.0% of their mean size), and 0.04 eV at worst."], "search": "The learned potential PET-MAD relaxed 65 starts, and then 48 changes to the lowest. Some were set aside, as it bonded to a spectator (6 starts); a spectator rose out of contact with the slab (1 start). Another learned potential relaxed the lowest again. DFT relaxed 4 of the proposed structures.", "reaction": "CH4(g) → CH2* + H2(g)", "its_energy_eV": {"covered": {"rev-vdW-DF2": 0.71, "r²SCAN+rVV10": 0.84, "optB88-vdW": 0.63, "RPBE": 1.15, "range": "0.52 eV, 62% of their mean size (0.21 eV without RPBE)", "signs": "agree"}, "clean": {"rev-vdW-DF2": 0.79, "r²SCAN+rVV10": 0.76, "optB88-vdW": 0.8, "RPBE": 1.18}}, "rise_from_the_clean_face_eV": {"rev-vdW-DF2": -0.08, "r²SCAN+rVV10": 0.08, "optB88-vdW": -0.18, "RPBE": -0.03, "range": "0.26 eV, of values near zero (0.26 eV without RPBE)", "signs": "differ"}, "in_rev-vdW-DF2": {"bonded": "C to 1 Co and 1 Si", "bonded_on_the_clean_face": "C to 1 Co and 1 Si", "bonds_to_the_slab_Å": {"C1–Si(s)": [1.81], "C1–Co(s)": [2.11]}, "own_bonds_Å": {"C1–H2": 1.1, "C1–H3": 1.09}, "bader_charge_e": -0.84, "bader_charges_e": {"C1": -0.96, "H2": 0.05, "H3": 0.07}, "work_function_eV": {"the_layer_alone": 5.74, "with_it": 5.68}, "wavenumbers_cm-1": "165 325 641 691 755 847 1349 3005 3086", "to_the_nearest_spectators_Å": ["H3–Cl(l) 2.69", "H2–Cl(l) 2.96", "H3–Cl(l) 3.26"], "structure_Å": "C1 0.00 0.00 1.27; H2 -0.94 -0.13 1.82; H3 0.88 -0.15 1.90; Co(s) 0.11 -1.07 -0.55; Si(s) 0.02 1.29 -0.01; Cl(l) 2.37 -2.38 2.10; Cl(l) -3.62 1.11 1.98; Cl(l) 3.88 1.13 2.03"}, "notes_on_the_results": {"doubts": ["CH2*, with the layer, moves an atom of the slab by about 0.85 Å, so it doesn't simply lie on the face as that was cut."]}, "run_times": ["a search for a fragment's layers with the learned potential PET-MAD (126 atoms): 2,509 s on 16 vCPUs (AMD EPYC).", "anneals by molecular dynamics, and relaxations with a learned potential, and not DFT (114 atoms): 80 s on one shared H100.", "relaxations with a learned potential, and not DFT, 2 runs (114 to 117 atoms): 1 to 2 s each on one shared H100.", "rev-vdW-DF2 relaxation of a slab in our DFT code, 9 runs (114 to 117 atoms): 69 to 231 s each on 16 vCPUs (AMD EPYC, Intel Xeon).", "rev-vdW-DF2 single point on a slab in our DFT code, with a search for lower electronic states, 6 runs (114 to 117 atoms): 33 to 901 s each on 16 vCPUs (AMD EPYC, Intel Xeon).", "a search for a fragment's poses with the learned potential PET-MAD (111 atoms): 165 s on 16 vCPUs (AMD EPYC).", "a search for a fragment's poses among spectators with the learned potential PET-MAD (117 atoms): 316 s on 16 vCPUs (AMD EPYC).", "r²SCAN+rVV10 single point on a slab in our DFT code, with a search for lower electronic states, 3 runs (114 to 117 atoms): 208 to 357 s each on 16 vCPUs (Intel Xeon).", "optB88-vdW single point on a slab in our DFT code, with a search for lower electronic states, 3 runs (114 to 117 atoms): 39 to 168 s each on 16 vCPUs (AMD EPYC).", "RPBE single point on a slab in our DFT code, with a search for lower electronic states, 3 runs (114 to 117 atoms): 36 to 93 s each on 16 vCPUs (AMD EPYC, Intel Xeon).", "rev-vdW-DF2 force constants of an adsorbate by finite differences in our DFT code (117 atoms): 268 s on 16 vCPUs (AMD EPYC)."]}